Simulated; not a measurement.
{"formula": "DyCu3Fe4O12", "space_group": "Im-3", "property": "effective masses", "method": {"name": "r²SCAN+U without spin–orbit coupling or phonons, as the bare bands' conductivity masses, averaged over each edge's carriers at 300 K", "program": "Our DFT code and BoltzTraP2 26.3.1"}, "notes": ["The distance to the next band is the least at one k-point, among the states within 0.1 eV of the edge.", "Real 4f levels, which are left out, can lie within the gap, and then take the place of a band edge.", "The moments are held in their order, which a real crystal may have lost at 300 K. Another order, even of nearly the same energy, can halve or double a heavy mass.", "These masses can depend strongly on the U, and with the same U two codes differed by a quarter in one of our tests. Real carriers in such a crystal may hop as small polarons, which are left out.", "The remaining notes are on the crystal's structure and ground state.", "The measured crystal that matches it was made under high pressure, and may be only metastable at normal pressure.", "Dy is calculated as trivalent, with its 4f electrons held in the core, so their moment and levels are left out. Its PAW file is pslibrary's, regenerated with an added f projector that was set by agreement with VASP.", "r²SCAN binds monovalent Cu in oxides too weakly against divalent Cu and the metal, by about 0.1 eV for each Cu atom in our test against measurement. So it makes Cu₂O unstable against CuO and Cu, though the real one is stable.", "In our tests on oxides, the gap in r²SCAN with a U missed measured ones by 0.5 eV on average, and was about as often too wide as too narrow.", "r²SCAN+U can choose the wrong magnetic order, or give one to a crystal that really has none."], "caution": "Some of these results are doubtful; see the notes after them.", "values": {"electron_mass_mₑ": 13, "electron_density_of_states_mass_mₑ": 28, "effective_density_of_conduction_states_at_300_K_per_cm3": 3.7e+21, "distance_to_the_next_conduction_band_of_its_spin_eV": 0.0, "hole_mass_mₑ": 2.3, "hole_density_of_states_mass_mₑ": 4.6, "effective_density_of_valence_states_at_300_K_per_cm3": 2.5e+20, "distance_to_the_next_valence_band_of_its_spin_eV": 0.0}, "structure": {"cell": {"a": 7.361}, "sites": [["Dy", "2a", 0, 0, 0], ["Cu", "6b", 0, 0.5, 0.5], ["Fe", "8c", 0.25, 0.25, 0.25], ["O", "24g", 0, 0.1646, 0.3082]], "relaxed_in": "r²SCAN+U (U = 2.5 eV on Fe)", "starting_structure": "a measured one from the Crystallography Open Database"}, "ground_state": {"method": "r²SCAN+U", "program": "our DFT code", "energy_above_hull_meV_per_atom": 24, "magnetic_order_without_4f_moments": "antiferromagnetic"}, "notes_on_the_results": {"notes": ["Three bands of one spin meet at the conduction bottom.", "Two bands of one spin meet at the valence top.", "The gap of these bands, 0.97 eV, is well under HSE06's, 2.06, but HSE06 can overstate the gaps of such compounds, so either may be the nearer.", "The magnetic cell is twice as large as the crystal's primitive cell. That folds the bands, so the next band can be the same one, brought from another wavevector."], "on_the_method": {"known_error": "We have no test on magnets or on bands as narrow as its electrons', whose masses depend strongly on the functional and the U, and whose real carriers often hop as small polarons."}}, "run_times": {"this_property": ["Our DFT code, r²SCAN+U single point with band energies, 8 runs (40 atoms, 5×5×5 k-mesh, spin-polarised): from 18 s (bands at 1 k-point) to 1.9 min (bands at 160 k-points) on 16 vCPUs (AMD EPYC), summing to 8.7 min.", "BoltzTraP2, band interpolation and Boltzmann transport (40 atoms, 28 bands, 187 irreducible k-points): 7 s on 4 vCPUs (Intel Xeon).", "Together these used 2.3 vCPU-hours."]}}